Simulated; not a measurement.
{"formula": "LaMnO3", "space_group": "P6_3/mmc", "property": "band gap", "method": {"name": "HSE06, without phonons or spin–orbit coupling", "program": "dft", "known_error": "In our tests on 44 magnetic insulators of 3d metals, HSE06 missed the measured gap, mostly an edge of absorption, by 0.7 eV on average, and was usually too wide."}, "notes": ["HSE06 can hold up moments and open a false gap in a compound that is really a metal, as many with one d electron or a mixed valence are.", "The remaining notes are on the crystal's structure and ground state.", "r²SCAN+U can choose the wrong magnetic order, or give one to a crystal that really has none."], "caution": "The crystal's structure or ground state is in some doubt; see the notes after the results.", "values": {"band_gap_eV": 0.97, "gap_type": "direct", "valence_top_at": "Γ", "conduction_bottom_at": "Γ", "least_direct_gap_eV": 0.97, "sizes_of_the_largest_moments_within_atomic_spheres_μB": {"Mn": 3.29}}, "measured": ["Measured on LaMnO3 (orthorhombic perovskite, Pnma): band gap 1.3 eV.", "Measured on LaMnO3 (Pnma): optical gap 1.5 eV (roughly, the onset of absorption, between 10 and 300 K, by reflectance and Kramers–Kronig analysis, on a twinned crystal).", "Measured on LaMnO3 (Pnma): ordered moment 3.7 μB (for Mn).", "Measured on LaMnO3 (orthorhombic perovskite, Pnma): ordered moment 3.87 μB (powder, for Mn, earlier experiment)."], "structure": {"cell": {"a": 3.815, "c": 11.355}, "sites": [["La", "2a", 0, 0, 0], ["Mn", "2c", "1/3", "2/3", 0.25], ["O", "2b", 0, 0, 0.25], ["O", "4f", "1/3", "2/3", 0.0873]], "relaxed_in": "r²SCAN+U (U = 1.7 eV on Mn)", "starting_structure": "a calculated one from the Alexandria database"}, "ground_state": {"method": "r²SCAN+U", "program": "dft", "energy_above_hull_meV_per_atom": 109, "band_gap_eV": 0.0, "magnetic_order": "antiferromagnetic", "kind_of_order_is_decided_in_this_method": false}, "notes_on_the_results": {"notes": ["The structure was relaxed as a metal's, since r²SCAN+U leaves it no gap.", "The remaining notes are on the crystal's structure and ground state.", "The crystal lies 109 meV per atom above another structure of this formula, a measured one (COD 1006141) in space group Pnma.", "The magnetic order is undecided, since the lowest states are too close to rank with confidence.", "The Mn ions lie on a symmetry axis and, by a rough count from the net moment, may have their d level partly filled, and no run started from a Jahn–Teller distortion that alternates from ion to ion. So r²SCAN+U could have missed a gap that needs such a distortion, or an order of the orbitals or charges.", "The crystal comes out as a metal with its U, which suits insulators: a U favours moments, and an order of charges or orbitals that would open a gap can be missed."]}, "run_times": {"this_property": ["HSE06 single point with band energies, 3 runs (10 atoms, 147 k-points, spin-polarised): from 32 s (bands at 3 k-points) to 91 s (bands at 4 k-points) on 16 vCPUs, summing to 2.6 min.", "PBEsol+U single point, 2 runs (10 atoms, 32 k-points, spin-polarised): 6 to 7 s each on 4 vCPUs (Intel Xeon).", "PBEsol+U search for the lowest filling of the orbitals (10 atoms, 32 k-points, spin-polarised, light settings): 7 s on 4 vCPUs (Intel Xeon).", "Together these used 43 vCPU-minutes."]}}